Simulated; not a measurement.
{"formula": "Cs6Cl5", "space_group": "C2/m", "property": "magnetic ground state among collinear orders", "method": {"name": "r²SCAN+rVV10", "program": "dft", "known_error": "On insulators without a U in our tests, it told rightly whether a magnet has a net moment or is an antiferromagnet in 124 of 135, missed measured ordered moments by 0.4 μB on average, and gave an order to 9 of 22 that really have none. Its competing phases and elements may have used any of our builds. Put on one zero, their energies agreed within 0.13 meV per atom in nine of ten, but about one magnetic run in fifty ended in another state."}, "notes": ["The moments are spins alone, and a site's is that within a sphere whose radius is about 0.4 of its atom's shortest bond.", "A label such as Cs1 counts that element's sites, in the structure's order."], "caution": "Some of these results are doubtful; see the notes after them.", "values": {"magnetic_order": "antiferromagnetic", "kind_of_order_is_decided_in_this_method": true, "net_moment_μB_per_formula_unit": 0.0, "site_moments_μB": {"Cs1": [0.02, -0.02], "Cs2": [0.02, -0.02]}, "list_of_orders": [{"order": "the ground state's order (spins opposed in 4/5 of the Cs2–Cs2 pairs at 4.89 Å, 2/3 of the Cs1–Cs2 pairs at 4.90 Å, all of the Cs1–Cs1 pairs at 6.89 Å, none of the Cs1–Cs2 pairs at 6.93 Å, none of the Cs2–Cs2 pairs at 6.95 Å, all of the Cs1–Cs2 pairs at 6.95 Å and all of the Cs2–Cs2 pairs at 6.97 Å)", "energy_meV_per_magnetic_atom": -2.3}, {"order": "spins opposed in 2/5 of the Cs2–Cs2 pairs at 4.89 Å, 1/3 of the Cs1–Cs2 pairs at 4.90 Å, all of the Cs1–Cs1 pairs at 6.89 Å, all of the Cs1–Cs2 pairs at 6.93 Å, none of the Cs2–Cs2 pairs at 6.95 Å, none of the Cs1–Cs2 pairs at 6.95 Å and all of the Cs2–Cs2 pairs at 6.97 Å", "energy_meV_per_magnetic_atom": -1.7}, {"order": "spins opposed in 2/5 of the Cs2–Cs2 pairs at 4.89 Å, 5/6 of the Cs1–Cs2 pairs at 4.90 Å, none of the Cs1–Cs1 pairs at 6.89 Å, half of the Cs1–Cs2 pairs at 6.93 Å, all of the Cs2–Cs2 pairs at 6.95 Å, half of the Cs1–Cs2 pairs at 6.95 Å and half of the Cs2–Cs2 pairs at 6.97 Å", "energy_meV_per_magnetic_atom": -1.7}, {"order": "parallel spins", "energy_meV_per_magnetic_atom": 0}]}, "structure": {"cell": {"a": 8.523, "b": 14.768, "c": 8.525, "beta": 109.48}, "sites": [["Cs", "4i", 0.2471, 0, 0.752], ["Cs", "8j", 0.2476, 0.1684, 0.2483], ["Cl", "2a", 0, 0, 0], ["Cl", "4g", 0, 0.3339, 0], ["Cl", "4h", 0, 0.1668, 0.5]], "relaxed_in": "r²SCAN+rVV10", "starting_structure": "a calculated one from the Alexandria database"}, "ground_state": {"method": "r²SCAN+rVV10", "program": "dft", "energy_above_hull_meV_per_atom": 53}, "notes_on_the_results": {"notes": ["By their coarse meshes of k-points, the list's energies can be several meV off.", "Spins are opposed in 4/5 of the Cs2–Cs2 pairs at 4.89 Å and in 2/3 of the Cs1–Cs2 pairs at 4.90 Å. Each spin is spread over several atoms or lies between them. The spin density's absolute value adds up to 0.95 μB per formula unit, and the moments within atomic spheres, without their signs, to 0.11. The state that counts as parallel spins has a net moment of 1.00 μB per formula unit.", "This is the lowest state found from 20 collinear starts. The list's distances and energies, per Cs, are from rougher runs with fewer k-points, on the structure relaxed from parallel spins. With the full k-points, and relaxed only where that promised a gain, this state lies 1.9 meV per Cs below parallel spins. Relaxing this order promised next to no gain, so its structure is the one to which the parallel start relaxed. Most of the moment lies outside the spheres of the atoms that count as magnetic, so these energies aren't couplings between those atoms' spins. The list leaves out the starts that lost their opposed spins, or that were compared only on other k-points, and some higher states."]}}